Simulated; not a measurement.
{"formula": "MnInTiS3", "space_group": "Cmcm", "property": "magnetic moments under pressure", "method": {"name": "r²SCAN, from cells of slightly less and more volume with the shape and atoms relaxed, at 0 K", "program": "dft", "known_error": "In our tests of r²SCAN on three strongly magnetic metals, the net moment's fall with pressure was within 12% of the measured one in two of them, but three times too small in YFe₂, and in 29 crystals whose d ln m/d ln V was 1 or more, another meta-GGA found no magnetic order in half, and typically differed by a factor of two in the rest."}, "notes": ["The remaining notes are on the crystal's structure and ground state.", "Without a U, r²SCAN can turn an insulating sulfide or selenide with moments into a metal, as r²SCAN did GaV₄S₈ in our tests, though most such metals had no gap in HSE06 either.", "r²SCAN can give a metal moments that are too large, or that the real one lacks, and can choose the wrong order."], "structure": {"cell": {"a": 3.571, "b": 13.291, "c": 9.84}, "sites": [["Mn", "4c", 0, 0.4142, 0.25], ["In", "4c", 0, 0.7196, 0.25], ["Ti", "4a", 0, 0, 0], ["S", "4c", 0, 0.0399, 0.25], ["S", "8f", 0, 0.3713, 0.0209]], "relaxed_in": "r²SCAN", "starting_structure": "a calculated one from the Open Quantum Materials Database"}, "values": {"log_moment_slope_with_log_volume": 0.37, "hydrostatic_bulk_modulus_GPa": 34.3}, "ground_state": {"method": "r²SCAN", "program": "dft", "energy_above_hull_meV_per_atom": 97, "magnetic_order": "antiferromagnetic"}, "notes_on_the_results": {"notes": ["With 2% less and more volume (steps of 0.02 in ln V), and the shape and atoms relaxed, in the same magnetic order, the pressure changes by +0.75 and −0.62 GPa, which is a bulk modulus of 34.3 GPa. Each 1% of volume changes a by 0.32%, b by 0.51% and c by 0.17%.", "The integral of the spin density's size, which is 0.90 μB per atom, changes by −0.79% when squeezed and by +0.69% when stretched, so d ln m/d ln V is 0.37."]}, "run_times": {"this_property": ["r²SCAN relaxation in a fixed cell, 8 runs (24 atoms, 192 k-points, spin-polarised): from 36 s (2 steps) to 55 s (4 steps) on 16 vCPUs (AMD EPYC), summing to 6.5 min."]}}